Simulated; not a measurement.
{"material": "amorphous SiO₂/largely crystalline HfO₂ with an oxide layer of 75% Y and 25% W", "family": "dipole layers between amorphous silica and largely crystalline hafnia", "design": {"dopant": "Y", "codopant": "W", "share": 25}, "added_cations_1e14_per_cm2": {"W": 1.81, "Y": 5.44}, "method": "Learned potentials made this structure. NEP89 quenched the two films, and PET-MAD relaxed them, and then, with every mass set to 25 u, melted the middle of the stack at 5000 K, held it at 3200 K for 4.5 ps, cooled it to 1400 K in 9 ps and then to 100 K, and relaxed it. r²SCAN at 500 eV (PAW, Γ point, dipole correction) then relaxed it for up to 12 steps, towards 0.12 eV/Å. Atoms tagged 0 stayed where the potentials put them, and those tagged 2 moved as one body. The undoped stacks' and crystalline oxides' values were calculated beforehand in the DFT code, with the same PAW files. A threshold shift is the vacuum step of a blank, which is the same stack with a layer of HfO₂, less this stack's.", "check_against_measurements": "This method missed its check: for six elements, differences between mean shifts were 0.32 V off, where 0.25 was allowed and predicting no change gives 0.44. That supports a large change's direction, and not its size. The other quantities are unchecked. No measured shift was compared for W. Measured with Y alone, in other stacks: −0.14 V for 0.1 nm of its oxide, and −0.22 V for 0.7 nm (Zheng et al., IEEE Transactions on Electron Devices, 2022).", "limits": "There is no silicon channel, gate metal or fixed charge, and the layer was put at the interface by hand. The potentials have no explicit long-range electrostatics. PET-MAD's energies favour large dipoles more than r²SCAN's do, so it probably exaggerates differences between layers. The slab's free faces can set its gap. The melt's height is fixed by an assumed volume for each oxide, which the added thickness mostly repeats.", "note": "This is one small glass. Its step scatters from glass to glass by 0.6 to 1.2 V, depending on the layer, so only the mean of many is a prediction. A state's shares are as the DFT code divides it among the atoms, and another division would give other shares.", "zero_of_the_shifts": "The blank only adds HfO₂ to HfO₂, which should shift nothing, yet its vacuum step lies 0.26 ± 0.05 V from that of the stack with no layer, for an unknown cause. So the zero of these shifts is unsure by about that much, and those from the blank were mostly more negative than the measured ones.", "threshold_shift_of_all_cells_V": {"mean": -0.401, "standard_error": 0.072, "cells": 128, "mean_from_the_stack_with_no_layer": -0.137}, "r2SCAN": {"vacuum_step_hafnia_less_silica_eV": -0.596, "slab_gap_eV": 3.486, "highest_filled_state_shares": {"O": 0.94, "Si": 0.0, "Hf": 0.03, "Y": 0.03, "W": 0.0}, "lowest_empty_state_shares": {"O": 0.4, "Si": 0.01, "Hf": 0.0, "Y": 0.04, "W": 0.54}, "threshold_shift_V": -0.288, "largest_force_left_eV_per_angstrom": 0.279, "dopants": {"W": {"effective_coordination_number": 4.12, "oxygen_bond_angstrom": 1.809, "share_of_its_oxygens_on_Si": 0.11, "share_of_its_oxygens_on_Hf": 0.22}, "Y": {"effective_coordination_number": 5.36, "oxygen_bond_angstrom": 2.28, "share_of_its_oxygens_on_Si": 0.15, "share_of_its_oxygens_on_Hf": 0.58}}, "Si_O_Si_bridges": 46, "oxygens_on_one_Si": 4, "O_O_bonds": 0}, "structure_from_the_learned_potentials": {"cell_angstrom": [10.5, 10.5, 30.0], "elements": "O Si O O O O Si O O O Si O O Si O O Si Si Si O O Si O O O Si Si O Si O O O Si O O Si Si O O Si O Si O Si O O O O Si Si O O Si O O Si O O Si O O O O O O O Si O O O Si O O O Hf O O O O O Hf O O Hf O O Hf O O O Hf O O O Hf O O O Hf O Hf O O O O O O O O O O O Hf O O Hf Hf Hf O O Hf O O Hf Hf Hf Hf Hf Hf Hf O O O Hf Hf Hf O O O O O O Hf O O Y W O O O O Y O O O O Y Y Y O O O Y O O W O", "tags": "01001000101100110111010010110011010010011000100000010010000101110110111111221222111211221221211221211122211212222211212222212122211111112111121211111111111111111111111", "positions_angstrom": [[7.891, 5.193, 6.545], [9.366, 1.744, 10.602], [6.822, 0.282, 8.275], [1.609, 0.13, 8.226], [1.746, 2.116, 10.44], [0.536, 1.276, 6.104], [8.693, 3.921, 7.21], [8.406, 7.182, 8.247], [3.551, 9.055, 12.147], [0.491, 7.145, 8.139], [8.93, 4.65, 10.312], [7.834, 1.726, 10.088], [2.058, 3.404, 5.596], [9.74, 7.282, 9.185], [9.756, 6.081, 10.322], [7.04, 8.818, 10.114], [4.563, 2.6, 8.484], [2.391, 7.976, 11.712], [2.343, 5.117, 13.267], [7.421, 4.901, 10.746], [5.439, 8.671, 7.979], [9.978, 9.301, 11.39], [3.94, 5.146, 5.457], [1.858, 6.798, 5.866], [2.491, 4.864, 9.724], [4.308, 0.776, 6.155], [6.035, 5.554, 11.265], [0.955, 8.778, 11.87], [6.03, 9.64, 9.129], [7.02, 7.79, 6.072], [6.188, 9.462, 12.543], [4.751, 0.958, 12.792], [7.302, 1.797, 8.541], [9.864, 8.745, 9.864], [4.41, 7.724, 5.711], [0.564, 7.515, 6.543], [7.156, 8.423, 11.687], [9.622, 7.086, 5.915], [4.414, 2.258, 5.407], [2.691, 3.474, 10.544], [9.768, 0.44, 11.532], [1.221, 1.483, 9.028], [6.127, 2.892, 8.582], [3.434, 6.524, 6.193], [3.403, 4.772, 14.389], [3.928, 3.719, 7.53], [5.436, 10.142, 5.798], [4.317, 1.161, 7.747], [8.194, 6.815, 6.666], [3.628, 3.622, 5.941], [8.135, 2.38, 7.257], [2.343, 6.636, 12.665], [0.884, 2.815, 6.525], [3.536, 6.479, 7.803], [10.132, 1.389, 9.222], [1.424, 10.497, 6.604], [8.848, 4.271, 8.77], [2.868, 0.084, 5.867], [5.616, 8.594, 6.362], [9.613, 3.327, 11.064], [0.703, 9.109, 6.285], [6.526, 6.972, 11.937], [2.688, 3.905, 12.114], [4.974, 10.25, 10.252], [10.112, 3.799, 6.436], [4.062, 2.788, 10.005], [3.452, 6.173, 9.414], [1.507, 2.741, 8.041], [4.941, 5.906, 10.062], [8.701, 8.62, 12.169], [4.773, 10.125, 11.887], [2.756, 7.439, 10.209], [3.154, 8.678, 20.723], [6.573, 0.907, 20.849], [10.118, 0.641, 23.064], [8.37, 10.025, 22.777], [3.214, 3.414, 20.305], [6.618, 9.703, 24.589], [8.369, 7.302, 22.585], [8.366, 2.052, 22.578], [6.615, 10.254, 19.098], [8.345, 6.17, 18.99], [9.374, 2.39, 13.868], [4.867, 8.556, 24.166], [5.366, 3.556, 18.476], [8.233, 9.759, 15.118], [1.366, 8.558, 24.17], [1.366, 4.779, 22.78], [2.95, 6.5, 16.962], [4.867, 10.026, 22.774], [8.367, 3.303, 24.164], [8.377, 3.684, 18.931], [8.368, 4.777, 22.777], [6.638, 8.682, 20.562], [8.39, 2.297, 20.484], [3.118, 2.01, 24.533], [3.122, 7.262, 24.542], [10.118, 3.428, 20.815], [6.617, 5.89, 23.068], [3.094, 0.914, 20.903], [3.08, 10.051, 19.26], [10.162, 9.712, 17.131], [4.865, 4.778, 22.778], [6.614, 7.262, 24.537], [6.616, 2.011, 24.531], [3.085, 6.202, 20.835], [9.583, 7.382, 16.134], [4.863, 7.303, 22.582], [10.132, 6.137, 20.976], [4.865, 2.052, 22.577], [10.114, 2.009, 24.536], [1.367, 10.027, 22.777], [3.117, 0.641, 23.062], [1.364, 7.305, 22.587], [0.932, 6.345, 18.787], [10.107, 10.167, 19.195], [8.369, 8.555, 24.168], [5.173, 2.031, 16.994], [3.116, 9.704, 24.59], [1.364, 2.054, 22.58], [4.866, 3.303, 24.163], [10.119, 9.702, 24.593], [10.114, 7.26, 24.546], [10.053, 4.852, 19.363], [10.117, 5.893, 23.071], [1.41, 2.346, 20.367], [1.365, 3.305, 24.166], [6.619, 0.64, 23.062], [3.116, 5.893, 23.07], [4.86, 2.33, 20.465], [10.219, 0.926, 20.875], [6.594, 3.459, 20.761], [8.412, 0.872, 19.066], [8.305, 7.563, 20.449], [4.844, 7.47, 20.461], [6.705, 4.886, 19.312], [6.616, 4.451, 24.591], [6.573, 6.143, 20.951], [9.953, 8.691, 20.599], [1.137, 3.719, 18.835], [1.434, 0.919, 18.8], [10.116, 4.45, 24.593], [1.382, 7.418, 20.509], [3.115, 4.451, 24.593], [4.862, 8.933, 18.876], [1.196, 7.802, 17.134], [8.501, 8.722, 16.536], [0.358, 2.798, 16.209], [0.829, 4.675, 13.783], [1.684, 1.729, 14.194], [4.748, 0.984, 18.903], [4.615, 7.795, 17.065], [3.294, 2.791, 17.028], [6.81, 7.974, 16.507], [4.226, 0.672, 15.731], [1.331, 8.884, 19.084], [2.142, 1.08, 16.394], [4.591, 3.14, 13.578], [6.22, 0.332, 14.745], [8.254, 8.913, 18.549], [5.107, 6.254, 18.771], [6.014, 2.486, 15.189], [3.101, 4.667, 18.33], [6.501, 0.37, 17.099], [5.448, 4.551, 12.331], [0.391, 2.946, 14.458], [2.838, 9.394, 17.147]]}, "structure_after_r2SCAN": {"cell_angstrom": [10.5, 10.5, 30.0], "elements": "O Si O O O O Si O O O Si O O Si O O Si Si Si O O Si O O O Si Si O Si O O O Si O O Si Si O O Si O Si O Si O O O O Si Si O O Si O O Si O O Si O O O O O O O Si O O O Si O O O Hf O O O O O Hf O O Hf O O Hf O O O Hf O O O Hf O O O Hf O Hf O O O O O O O O O O O Hf O O Hf Hf Hf O O Hf O O Hf Hf Hf Hf Hf Hf Hf O O O Hf Hf Hf O O O O O O Hf O O Y W O O O O Y O O O O Y Y Y O O O Y O O W O", "tags": "01001000101100110111010010110011010010011000100000010010000101110110111111221222111211221221211221211122211212222211212222212122211111112111121211111111111111111111111", "positions_angstrom": [[7.891, 5.193, 6.545], [9.351, 1.748, 10.582], [6.822, 0.282, 8.275], [1.609, 0.13, 8.226], [1.738, 2.116, 10.423], [0.536, 1.276, 6.104], [8.693, 3.921, 7.21], [8.406, 7.182, 8.247], [3.528, 9.106, 12.155], [0.491, 7.145, 8.139], [8.878, 4.66, 10.316], [7.822, 1.745, 10.086], [2.058, 3.404, 5.596], [9.74, 7.282, 9.185], [9.715, 6.086, 10.324], [7.058, 8.831, 10.092], [4.563, 2.6, 8.484], [2.365, 8.032, 11.69], [1.956, 5.142, 13.109], [7.37, 4.867, 10.779], [5.439, 8.671, 7.979], [9.953, 9.317, 11.372], [3.94, 5.146, 5.457], [1.858, 6.798, 5.866], [2.464, 4.914, 9.634], [4.308, 0.776, 6.155], [5.975, 5.576, 11.264], [0.945, 8.857, 11.85], [6.03, 9.64, 9.129], [7.02, 7.79, 6.072], [6.18, 9.494, 12.479], [4.833, 1.07, 12.606], [7.302, 1.797, 8.541], [9.865, 8.75, 9.85], [4.41, 7.724, 5.711], [0.564, 7.515, 6.543], [7.142, 8.437, 11.67], [9.622, 7.086, 5.915], [4.414, 2.258, 5.407], [2.627, 3.521, 10.444], [9.724, 0.451, 11.516], [1.221, 1.483, 9.028], [6.127, 2.892, 8.582], [3.434, 6.524, 6.193], [2.811, 4.668, 14.349], [3.928, 3.719, 7.53], [5.436, 10.142, 5.798], [4.317, 1.161, 7.747], [8.194, 6.815, 6.666], [3.628, 3.622, 5.941], [8.135, 2.38, 7.257], [2.187, 6.691, 12.619], [0.884, 2.815, 6.525], [3.536, 6.479, 7.803], [10.126, 1.404, 9.207], [1.424, 10.497, 6.604], [8.848, 4.271, 8.77], [2.868, 0.084, 5.867], [5.616, 8.594, 6.362], [9.592, 3.329, 11.074], [0.703, 9.109, 6.285], [6.522, 6.985, 11.908], [2.472, 3.992, 11.978], [4.936, 10.225, 10.205], [10.112, 3.799, 6.436], [4.026, 2.833, 9.987], [3.453, 6.215, 9.402], [1.507, 2.741, 8.041], [4.949, 5.954, 10.006], [8.693, 8.614, 12.142], [4.78, 10.158, 11.849], [2.76, 7.482, 10.202], [2.93, 9.143, 20.19], [6.351, 1.388, 20.295], [9.871, 1.113, 22.497], [8.124, 10.497, 22.21], [2.955, 3.909, 19.82], [6.372, 10.175, 24.022], [8.122, 7.774, 22.018], [8.119, 2.524, 22.011], [6.377, 10.702, 18.582], [8.109, 6.649, 18.42], [8.517, 2.497, 13.677], [4.621, 9.028, 23.6], [5.103, 4.007, 17.965], [8.234, 10.107, 14.663], [1.12, 9.029, 23.603], [1.12, 5.251, 22.213], [2.844, 7.094, 16.394], [4.62, 10.498, 22.208], [8.12, 3.775, 23.597], [8.133, 4.147, 18.365], [8.121, 5.249, 22.211], [6.427, 9.171, 19.999], [8.14, 2.763, 19.914], [2.872, 2.482, 23.967], [2.875, 7.734, 23.975], [9.853, 3.918, 20.265], [6.371, 6.362, 22.502], [2.842, 1.401, 20.336], [2.85, 10.528, 18.74], [10.007, 10.145, 16.615], [4.618, 5.25, 22.212], [6.368, 7.734, 23.97], [6.37, 2.483, 23.965], [2.861, 6.66, 20.231], [9.515, 7.715, 15.704], [4.617, 7.775, 22.015], [9.893, 6.619, 20.4], [4.618, 2.524, 22.011], [9.867, 2.481, 23.97], [1.12, 10.499, 22.21], [2.87, 1.113, 22.496], [1.117, 7.777, 22.021], [0.76, 6.8, 18.216], [9.872, 10.632, 18.652], [8.122, 9.027, 23.601], [4.77, 2.427, 16.532], [2.869, 10.175, 24.023], [1.117, 2.526, 22.013], [4.619, 3.775, 23.597], [9.872, 10.174, 24.026], [9.868, 7.732, 23.979], [9.804, 5.325, 18.802], [9.87, 6.365, 22.505], [1.156, 2.838, 19.826], [1.119, 3.777, 23.599], [6.372, 1.112, 22.495], [2.869, 6.365, 22.504], [4.614, 2.841, 19.917], [9.931, 1.412, 20.313], [6.354, 3.951, 20.217], [8.143, 1.333, 18.462], [8.08, 8.014, 19.902], [4.609, 7.924, 19.894], [6.462, 5.351, 18.739], [6.37, 4.923, 24.025], [6.343, 6.62, 20.383], [9.72, 9.158, 20.034], [0.87, 4.189, 18.3], [1.127, 1.379, 18.295], [9.87, 4.922, 24.027], [1.159, 7.882, 19.943], [2.869, 4.923, 24.027], [4.626, 9.388, 18.35], [1.082, 8.325, 16.585], [8.377, 9.022, 16.069], [-0.191, 3.252, 15.739], [0.335, 4.762, 13.279], [0.831, 1.874, 13.762], [4.571, 1.413, 18.413], [4.504, 8.371, 16.469], [2.903, 3.184, 16.898], [6.729, 8.259, 15.95], [3.644, 1.651, 15.047], [1.131, 9.356, 18.547], [1.698, 1.622, 16.002], [4.218, 3.178, 13.466], [6.656, 1.084, 14.316], [8.036, 9.359, 17.988], [4.923, 6.747, 18.201], [5.866, 3.006, 14.951], [2.835, 5.19, 17.854], [6.07, 0.661, 16.443], [5.247, 4.656, 12.301], [-0.359, 3.14, 14.012], [2.67, 10.044, 16.623]]}, "run_times": ["melt and quench of 2 cells with the learned potential PET-MAD, 64 runs (167 atoms): 2,083 to 6,681 s each on 4 vCPUs (AMD EPYC, Intel Xeon).", "r²SCAN relaxation, 128 runs (167 atoms): 107 to 625 s each on 16 vCPUs (AMD EPYC, Intel Xeon).", "HSE06 single point, 4 runs (167 atoms): 434 to 575 s each on 16 vCPUs (AMD EPYC)."]}